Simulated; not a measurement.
{"formula": "PrAu2Si2", "space_group": "I4/mmm", "property": "electric field gradients and quadrupole couplings", "method": {"name": "r²SCAN", "program": "our DFT code", "known_error": "These runs use's own PAW data, which differ from the ground state's."}, "notes": ["The gradients are for atoms at rest. Vzz is the tensor's principal value of largest size. A coupling is the size of eQVzz/h, for the isotope's tabulated quadrupole moment Q (Stone, IAEA, INDC(NDS)-0833, 2021).", "Spin–orbit coupling is left out, which can move the gradients at and beside Au. In our tests it moved some heavy elements' by next to nothing, and Bi's in Bi₂Se₃ by over half.", "In our tests on five metals of lanthanides with 4f in the core, each relaxed in both codes, our DFT code's and VASP's gradients at atoms other than the lanthanide and Pt differed by up to a quarter, and small ones and their asymmetries by more.", "Any hyperfine field from the 4f moments of Pr is left out.", "The remaining notes are on the crystal's structure and ground state.", "Pr is calculated as trivalent, with its 4f electrons held in the core, so their moment and levels are left out. Its PAW file is pslibrary's, regenerated with an added f projector that was set by agreement with VASP.", "The ground state's values with spin–orbit coupling are our DFT code's without it, plus the changes that VASP finds in r²SCAN, since our DFT code can't add it with our PAW files that hold 4f electrons in the core."], "caution": "Some of these results are doubtful; see the notes after them.", "values": {"sites": {"Pr": {"Vzz_1e21_V_per_m2": null}, "Au": {"Vzz_1e21_V_per_m2": -11.9, "asymmetry": 0.0, "Vzz_axis": "along c", "isotope": "197Au", "quadrupole_coupling_size_MHz": 157, "highest_NQR_line_MHz": 78.5}, "Si": {"Vzz_1e21_V_per_m2": 0.61, "asymmetry": 0.0}}}, "structure": {"cell": {"a": 4.329, "c": 10.248}, "sites": [["Pr", "2a", 0, 0, 0], ["Au", "4d", 0, 0.5, 0.25], ["Si", "4e", 0, 0, 0.3853]], "relaxed_in": "r²SCAN", "starting_structure": "a measured one from the Crystallography Open Database"}, "ground_state": {"method": "r²SCAN", "program": "our DFT code", "energy_above_hull_meV_per_atom": 0, "magnetic_order_without_4f_moments": "none"}, "repeats": [{"of": "a calculation of field gradients", "report": ["Where the record gives no value, any figure that this repeat has for it isn't a value either.", "Electric field gradients at Au, by VASP in r²SCAN, for the crystal at rest. Vzz is the tensor's principal value of largest size, in 10²¹ V/m², and η its asymmetry. C_Q is the size of eQVzz/h, for ¹⁹⁷Au, which has spin 3/2 and Q = +547 mb. Every atom is held where it was in our DFT code's calculation of the field gradients.", "Au: Vzz = −12.8 along c and η = 0, so ¹⁹⁷Au has C_Q = 169 MHz and its NQR line at 84.7 MHz.", "Vzz at other sites: Pr −0.78, Si +0.48. Vzz at Pr is unsure, since the 4f electrons are frozen as a round shell, which leaves out their own gradient.", "Spin–orbit coupling is left out, which can move the gradients at and beside Au.", "The number of sites follows from the structure, which the repeat holds, so it isn't checked.", "In our repeats of about 150 crystals, VASP's gradients of over 10²¹ V/m² at Os to Hg differed in size from those of our DFT code by a median 19%, and were the larger four times in five."]}], "notes_on_the_results": {"notes": ["In 10²¹ V/m², Vzz comes out as −0.26 (asymmetry 0.00) at Pr. That isn't given as a value, since the 4f electrons are frozen as a round shell, which leaves out their own gradient.", "By Löwdin's projections in our DFT code, Au's d orbitals hold 9.59 electrons, and dxy + dx²−y² − (dxz + dyz)/2 − dz² is +0.03, with z along the axis of Vzz. These counts move charge from anions to cations, so they compare only between sites with like neighbours, and to about 0.03 electron. A positive imbalance makes Vzz more positive, but uneven p orbitals, which aren't counted, often outweigh it.", "The gradient at Au is less sure than the known error says. Those of linear gold(I) were 11 to 38% too small, and those of square-planar gold(III) up to 1.9 mm/s off, most of all where the measured one is near zero.", "At Si, a coarser mesh of k-points may change the gradient by up to a quarter, or by 0.04 × 10²¹ V/m² where it is small."]}, "run_times": {"this_property": ["Our DFT code, r²SCAN single point with electric field gradients (5 atoms, 4,096 k-points): 45 s on 4 vCPUs (Intel Xeon).", "Our DFT code, r²SCAN single point with electric field gradients on a coarser k-mesh as a check (5 atoms, 2,025 k-points): 34 s on 4 vCPUs (Intel Xeon).", "Our DFT code, r²SCAN single point (5 atoms, 972 k-points): 9 s on 4 vCPUs (AMD EPYC).", "Together these used 5.9 vCPU-minutes."]}}